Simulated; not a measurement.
{"formula": "C17H12Br2S5", "space_group": "P-1", "property": "Bader charges", "method": {"name": "r²SCAN+rVV10, with Bader's analysis of the density", "program": "our DFT code", "known_error": "In our tests on over 100 crystals, our DFT code's and VASP's mean charges of an element differed by 0.01 e in the median, and by about 0.3 e at most, in perchlorates, where our DFT code's match a calculation with all the electrons."}, "notes": ["Sites are numbered by element in the order of the structure's list, and are given only where an element's atoms differ by 0.05 e or more.", "A Bader charge is not an oxidation state: in a salt it's usually smaller, and in an alloy it also counts how the atoms share the space.", "Our own script averages the atoms' charges, and gives any maximum of the density on a bond between two like atoms of a non-metal or metalloid to those atoms.", "The remaining notes are on the crystal's structure and ground state.", "In a crystal of molecules, the gap in r²SCAN+rVV10 was typically 35 to 45% narrower than by G₀W₀ in our tests."], "caution": "The crystal's structure or ground state is in some doubt; see the notes after the results.", "values": {"mean_charges_e": {"C": -0.11, "H": 0.07, "S": 0.23, "Br": -0.1}, "charges_of_unlike_sites_e": {"C1": -0.09, "C2": -0.08, "C3": -0.34, "C4": -0.27, "C5": 0.0, "C6": 0.01, "C7": -0.02, "C8": -0.13, "C9": -0.01, "C10": -0.04, "C11": -0.03, "C12": 0.0, "C13": 0.01, "C14": -0.03, "C15": -0.68, "C16": -0.13, "C17": 0.0, "S1": 0.13, "S2": 0.2, "S3": 0.31, "S4": 0.37, "S5": 0.14}, "mean_basin_volumes_Å3": {"C": 10.6, "H": 6.6, "S": 26.3, "Br": 35.9}}, "structure": {"cell": {"a": 5.416, "b": 11.015, "c": 16.559, "alpha": 102.45, "beta": 95.01, "gamma": 101.87}, "sites": [["C", "2i", 0.0661, 0.0779, 0.1539], ["C", "2i", -0.0256, 0.3884, 0.738], ["C", "2i", 0.0642, 0.7052, 0.8758], ["C", "2i", 0.0545, 0.5825, 0.8815], ["C", "2i", 0.0122, 0.4795, 0.6831], ["C", "2i", 0.1579, 0.4246, 0.4212], ["C", "2i", 0.1888, 0.5147, 0.3739], ["C", "2i", 0.0766, 0.661, 0.5894], ["C", "2i", 0.2126, 0.023, 0.2122], ["C", "2i", 0.1794, 0.0437, 0.2964], ["C", "2i", 0.2462, 0.5653, 0.6913], ["C", "2i", 0.2803, 0.6573, 0.6448], ["C", "2i", 0.3151, 0.9939, 0.3512], ["C", "2i", 0.3811, 0.9491, 0.1832], ["C", "2i", 0.4693, 0.7185, 0.9804], ["C", "2i", 0.4838, 0.9218, 0.3205], ["C", "2i", 0.5174, 0.8977, 0.237], ["H", "2i", 0.0462, 0.0996, 0.3198], ["H", "2i", 0.1561, 0.7025, 0.2932], ["H", "2i", -0.1047, 0.9511, 0.9102], ["H", "2i", 0.1382, 0.9529, 0.8444], ["H", "2i", 0.1534, 0.3697, 0.7621], ["H", "2i", 0.3129, 0.42, 0.4657], ["H", "2i", 0.2898, 1.0115, 0.4165], ["H", "2i", 0.3717, 0.5814, 0.3809], ["H", "2i", 0.406, 0.9298, 0.1177], ["H", "2i", 0.4039, 0.561, 0.7349], ["H", "2i", 0.3532, 0.1601, 0.7866], ["H", "2i", 0.4619, 0.7246, 0.6519], ["S", "2i", 0.1809, 0.5513, 0.1711], ["S", "2i", 0.1561, 0.2521, 0.1887], ["S", "2i", 0.3204, 0.8197, 0.9371], ["S", "2i", 0.3019, 0.562, 0.9483], ["S", "2i", 0.2592, 0.2273, 0.9556], ["Br", "2i", 0.1198, 0.7859, 0.5253], ["Br", "2i", 0.3291, 0.1483, 0.6061]], "relaxed_in": "r²SCAN+rVV10", "starting_structure": "a measured one from the Crystallography Open Database"}, "ground_state": {"method": "r²SCAN+rVV10", "program": "our DFT code", "energy_above_hull_meV_per_atom": 190, "magnetic_order": "none"}, "notes_on_the_results": {"notes": ["The remaining notes are on the crystal's structure and ground state.", "The crystal's relaxation moved far from the starting structure.", "Its volume ends 6% smaller and its cell's c ends 7% shorter than in the measured structure from which it began. The calculation leaves out thermal and zero-point expansion."]}, "run_times": {"this_property": ["Our DFT code, r²SCAN+rVV10 single point with Bader charges (72 atoms, 56 k-points): 74 s on 16 vCPUs (Intel Xeon)."]}}